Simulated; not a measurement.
{"formula": "C4H4Mn3O10P2", "space_group": "P-1", "property": "Bader charges", "method": {"name": "r²SCAN+U+rVV10 (U = 1.7 eV on Mn), with Bader's analysis of the density", "program": "our DFT code", "known_error": "In our tests on over 100 crystals, our DFT code's and VASP's mean charges of an element differed by 0.01 e in the median, and by about 0.3 e at most, in perchlorates, where our DFT code's match a calculation with all the electrons."}, "notes": ["Sites are numbered by element in the order of the structure's list, and are given only where an element's atoms differ by 0.05 e or more.", "A Bader charge is not an oxidation state: in a salt it's usually smaller, and in an alloy it also counts how the atoms share the space.", "Our own script averages the atoms' charges, and gives any maximum of the density on a bond between two like atoms of a non-metal or metalloid to those atoms.", "The remaining notes are on the crystal's structure and ground state.", "In our tests on oxides of divalent Mn or Ni, the gap in r²SCAN with a U was mostly too narrow, by up to 1.8 eV.", "r²SCAN+U+rVV10 can choose the wrong magnetic order, or give one to a crystal that really has none."], "caution": "The crystal's structure or ground state is in some doubt; see the notes after the results.", "values": {"mean_charges_e": {"Mn": 1.61, "H": 0.1, "C": 0.52, "P": 3.66, "O": -1.46}, "charges_of_unlike_sites_e": {"C1": -0.69, "C2": 1.69, "C3": 1.74, "C4": -0.67, "O1": -1.57, "O2": -1.31, "O3": -1.56, "O4": -1.32, "O5": -1.56, "O6": -1.57, "O7": -1.31, "O8": -1.56, "O9": -1.56, "O10": -1.3}, "mean_basin_volumes_Å3": {"Mn": 10.4, "H": 5.7, "C": 7.9, "P": 3.4, "O": 14.9}}, "structure": {"cell": {"a": 6.399, "b": 8.325, "c": 9.975, "alpha": 106.95, "beta": 96.44, "gamma": 101.45}, "sites": [["Mn", "2i", 0.0979, 0.3225, 0.4499], ["Mn", "2i", 0.1941, 0.9425, 0.8783], ["Mn", "2i", 0.3901, 0.1179, 0.6168], ["H", "2i", 0.0335, 0.3175, 0.9278], ["H", "2i", 0.1015, 0.5825, 0.1803], ["H", "2i", 0.4371, 0.6349, 0.847], ["H", "2i", 0.4652, 0.5035, 0.292], ["C", "2i", 0.1053, 0.7015, 0.154], ["C", "2i", 0.2309, 0.2743, 0.1665], ["C", "2i", 0.3185, 0.7577, 0.108], ["C", "2i", 0.4609, 0.3695, 0.2336], ["P", "2i", 0.0742, 0.8584, 0.3153], ["P", "2i", 0.4237, 0.7183, 0.6363], ["O", "2i", 0.0157, 0.0134, 0.2825], ["O", "2i", 0.0806, 0.3167, 0.2332], ["O", "2i", 0.1117, 0.2296, 0.6252], ["O", "2i", 0.1831, 0.1551, 0.0492], ["O", "2i", 0.202, 0.5955, 0.5612], ["O", "2i", 0.2872, 0.907, 0.4211], ["O", "2i", 0.3257, 0.827, 0.0119], ["O", "2i", 0.3926, 0.897, 0.7164], ["O", "2i", 0.4199, 0.2775, 0.4685], ["O", "2i", 0.4862, 0.7335, 0.1714]], "relaxed_in": "r²SCAN+U+rVV10 (U = 1.7 eV on Mn)", "starting_structure": "a measured one from the Crystallography Open Database"}, "ground_state": {"method": "r²SCAN+U+rVV10", "program": "our DFT code", "energy_above_hull_meV_per_atom": 130, "magnetic_order": "ferrimagnetic", "kind_of_order_is_decided_in_this_method": false}, "notes_on_the_results": {"notes": ["The remaining notes are on the crystal's structure and ground state.", "The magnetic order is undecided, since the lowest states are too close to rank with confidence.", "The gap depends on the order: in r²SCAN+U+rVV10 and on the same k-points, another state, with opposed spins and no net moment, has a gap that is 0.18 eV wider."]}, "run_times": {"this_property": ["Our DFT code, r²SCAN+U+rVV10 single point with Bader charges (46 atoms, 96 k-points, spin-polarised): 2.9 min on 16 vCPUs (AMD EPYC)."]}}